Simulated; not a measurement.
{"what": "The passage of one H₂ molecule from the gas through hexagonal bilayer SiO₂ with no defect.", "series": ["Gases through hexagonal bilayer SiO₂ with no defect (the gas changes)", "H₂ through openings in hexagonal bilayer SiO₂ (the opening changes)", "H₂ through sheets with no defect (the sheet changes)"], "method": "Plane-wave PAW DFT in VASP 6.6.1, with Gaussian smearing of 0.01 eV, and a correction of the energy for the cell's dipole. Structures, and every value that names no other method, are from r²SCAN+rVV10 on Γ alone, at its own lattice constant. Structures, paths and vibrations are on quicker settings (450 eV, coarser grids and softer datasets), and the values under energies are single points at 500 eV. At each minimum and top the next lower total moment was tried too. So was the next higher, if the free guest and the empty sheet have that much, if moments were opposed, or if the gap for turning a spin was under 1.2 eV. Where a low-lying state had two or more unpaired electrons on separate atoms, one start with those opposed was tried as well. The values of HSE06+D3(BJ), rev-vdW-DF2, RPBE+D3(0) are single points at those structures, from r²SCAN+rVV10's lowest spin state and any of another total within 0.4 eV, and not their own minima or saddles. D3 is added by the library dftd3, with no three-body term. The periodic cell is neutral, with one guest, and the sheet free-standing, with no substrate or field. Spin is collinear, with no spin–orbit coupling. Energies are static, with no zero-point or thermal terms, except where they say so.", "search": "The learned potential PET-MAD-S 1.6 proposed the structures. It relaxed the gas from 36 random places and turns within the sheet, each at a fixed height and within 2.8 Å of the cell's middle, and from ten above it. From 5 of the lowest of those in which the gas and the sheet stayed whole, it pulled the gas out to both sides, which gave 5 whole ways through. r²SCAN+rVV10 followed the lowest from end to end, by our own optimiser: each image was relaxed across the path, with a spring to its proposed place, and the saddles of any highest humps were then converged with no spring. A saddle's order was tested only in the gas's own vibrations. Minima were relaxed in r²SCAN+rVV10 with every atom free and the cell fixed. No way was tried on which the gas comes out in pieces or changes atoms with the sheet, and reactions weren't searched for, so a lower route or minimum may exist.", "lab_check": "This kind missed four of its five marks against measurements, in r²SCAN+rVV10, one of them only for want of two rates. The barriers out of bilayer silica's cage for Ar, Kr and Xe are 1% under, 11% over and 22% over those that we infer from release temperatures on Ru (Zhong et al., Adv. Funct. Mater. 29, 1806583), so their rise from Ar to Xe is 57% too steep. Ten wells on graphene are 19% deeper in all than values scaled from graphite's, and neon's twice as deep. Three wells' heights are within 4%. Of twelve measured limits on rates through perfect sheets, ten are met, and for two we have no rate. We found no measured barrier for a known vacancy, boundary or hole, so those are unchecked.", "known_errors": "The search can miss a lower path or minimum. Eight random cases were searched again, harder and from another seed: seven gave the same within 2 meV, and one a top 16% higher. In cells 1.8 times as large, three cases on graphene and h-BN had tops and wells within 7%. The other functionals are at the main one's lattice constant, so part of their spread is strain. In graphene and h-BN, RPBE gains about 0.8 eV for each Å by which the sheet's bonds lengthen in all, which can be most of a low barrier, and rev-vdW-DF2 a third of that. On the chalcogenides that turns the relaxations' noise into up to 0.01 eV, or all of helium's well. ", "definitions": "Energies count from the free, relaxed gas and the empty sheet, unless they say otherwise. The path runs from above the sheet to below it. A height is that of the gas's centre of mass over the sheet's middle plane, as that lies about the opening. A well is a minimum in which the gas is whole, and none of its atoms lies within 1.2 times their covalent radii's sum of one of the sheet's. A minimum that fails that test counts as bonded, but for a noble gas's. The energy that is simply called the well's is that of the lowest before the path's first hump, or where the faces are alike, of any deeper one after its last, whose mirror image would come first. One within the opening is any between the first and last humps, and can lie outside the sheet. The contacts are the shortest, and the tightest for the atoms' covalent radii, and needn't be whole shells. An element's widening is the mean move, away from the gas and within the sheet's plane, of its atom that is nearest to the gas and any up to 0.3 Å further. A tilt is the angle of the molecule's axis from the upward normal.", "empty_sheet": {"cell": "Si28O56", "lattice_constant_A": 5.261, "faces_are_alike": true, "widest_straight_channel_radius_to_the_nuclei_A": 2.61, "cell_moment_muB": 0, "gap_between_the_cells_levels_at_Γ_eV": {"r²SCAN+rVV10": 6.09, "HSE06+D3(BJ)": 7.34}}, "free_gas": {"bonds_A": ["H–H 0.742"], "moment_muB": 0}, "energies": {"top_over_the_free_gas_eV": {"r²SCAN+rVV10": 0.164, "HSE06+D3(BJ)": 0.185, "rev-vdW-DF2": 0.206, "RPBE+D3(0)": 0.173}, "well_over_the_free_gas_eV": {"r²SCAN+rVV10": -0.045, "HSE06+D3(BJ)": -0.062, "rev-vdW-DF2": -0.06, "RPBE+D3(0)": -0.079}, "well_within_the_opening_over_the_free_gas_eV": {"r²SCAN+rVV10": -0.123, "HSE06+D3(BJ)": -0.093, "rev-vdW-DF2": -0.086, "RPBE+D3(0)": -0.104}, "top_over_the_well_eV": {"r²SCAN+rVV10": 0.21, "HSE06+D3(BJ)": 0.247, "rev-vdW-DF2": 0.266, "RPBE+D3(0)": 0.253}, "top_over_the_well_within_the_opening_eV": {"r²SCAN+rVV10": 0.287, "HSE06+D3(BJ)": 0.277, "rev-vdW-DF2": 0.292, "RPBE+D3(0)": 0.277}}, "agreement": {"top_over_the_free_gas": "The 4 functionals span 0.042 eV (26% of r²SCAN+rVV10's value), and agree on the sign.", "well_over_the_free_gas": "The 4 functionals span 0.034 eV (76% of r²SCAN+rVV10's value), and agree on the sign."}, "the_gas's_vibrations_per_cm": {"about": "Harmonic, with the sheet held still, and negative where imaginary. Those under about 100 are within the noise.", "free": [4417], "at_the_top": [75, 93, 517, 518, 4482], "along_the_path": -295}, "what_zero_point_energy_would_add_to_the_top_eV": 0.079, "rates": {"about": "Passages a second through one opening, from the gas at 1 bar, by harmonic transition-state theory with no tunnelling: the prefactor times exp(−top/kT). The prefactor has the ideal gas's free energy, and its vibrations and zero-point energy, free and at the top, with the sheet held still and soft or imaginary modes taken as at least 50 cm⁻¹. It counts one saddle, however many alike there are, and assumes that the opening is empty, so it's rough, by a factor of ten or more. A method whose rate would exceed that at which the gas arrives at the channel is left out.", "at_25_C": {"the_gas's_entropy_J_per_mol_K": 130, "log10_of_arrivals_per_s": 9.4, "log10_of_the_prefactor_per_s": 7.2, "log10_of_the_rate_per_s": {"r²SCAN+rVV10": 4.4, "HSE06+D3(BJ)": 4.1, "rev-vdW-DF2": 3.7, "RPBE+D3(0)": 4.3}, "spread_in_decades": 0.7}, "at_400_C": {"the_gas's_entropy_J_per_mol_K": 154, "log10_of_arrivals_per_s": 9.2, "log10_of_the_prefactor_per_s": 8.0, "log10_of_the_rate_per_s": {"r²SCAN+rVV10": 6.7, "HSE06+D3(BJ)": 6.6, "rev-vdW-DF2": 6.4, "RPBE+D3(0)": 6.7}, "spread_in_decades": 0.3}}, "well_before_the_top": {"height_A": 4.19, "tilt_degrees": 35, "own_bonds_A": ["H–H 0.742"], "closest_contacts_A": ["H to O 2.90", "H to O 3.04", "H to O 3.10", "H to Si 3.59", "H to Si 3.63", "H to O 3.23"], "bader_charge_e": 0.0, "largest_move_of_a_sheet_atom_A": 0.03, "cell_moment_muB": 0, "gap_between_the_cells_levels_at_Γ_eV": {"r²SCAN+rVV10": 6.1, "HSE06+D3(BJ)": 7.35}}, "well_within_the_opening": {"height_A": 0.03, "tilt_degrees": 1, "own_bonds_A": ["H–H 0.745"], "closest_contacts_A": ["H to O 3.07", "H to O 3.07", "H to O 3.07", "H to O 3.08", "H to O 3.08", "H to O 3.08", "H to Si 3.26", "H to Si 3.27", "H to Si 3.27", "H to Si 3.28", "H to Si 3.28", "H to Si 3.29"], "bader_charge_e": 0.0, "widening_A": {"O": 0.01, "Si": 0.0}, "largest_move_of_a_sheet_atom_A": 0.03, "cell_moment_muB": 0, "gap_between_the_cells_levels_at_Γ_eV": {"r²SCAN+rVV10": 6.2, "HSE06+D3(BJ)": 7.44}}, "top_of_the_path": {"height_A": 2.32, "tilt_degrees": 3, "own_bonds_A": ["H–H 0.738"], "closest_contacts_A": ["H to O 2.64", "H to O 2.65", "H to O 2.65", "H to O 2.67", "H to O 2.67", "H to O 2.68", "H to Si 3.05", "H to Si 3.05", "H to Si 3.06", "H to Si 3.06", "H to Si 3.08", "H to Si 3.08"], "bader_charge_e": 0.01, "widening_A": {"O": 0.02, "Si": 0.01}, "largest_move_of_a_sheet_atom_A": 0.05, "cell_moment_muB": 0, "gap_between_the_cells_levels_at_Γ_eV": {"r²SCAN+rVV10": 6.13, "HSE06+D3(BJ)": 7.38}, "energy_of_deforming_the_sheet_alone_eV": 0.01}, "path": {"about": "In r²SCAN+rVV10 on the quicker settings, with the smearing's entropy. Here energies count from the first image, in which the gas is already near the sheet, at about -0.02 eV from the free gas. The images include the saddles that were climbed. The others are only roughly relaxed, on springs, and can lie a few per cent over those. Of two humps that mirror each other only one was climbed. ", "images_height_A": [5.37, 4.83, 4.29, 3.75, 3.22, 2.68, 2.32, 1.61, 1.08, 0.55, 0.02, -0.52, -1.06, -1.6, -2.14, -2.68, -3.22, -3.75, -4.29, -4.83, -5.37], "images_eV": [0.0, -0.01, -0.02, 0.0, 0.06, 0.16, 0.19, 0.08, -0.04, -0.1, -0.1, -0.1, -0.05, 0.08, 0.18, 0.16, 0.07, 0.0, -0.02, -0.01, 0.0], "images_tilt_degrees": [6, 6, 6, 6, 7, 4, 3, 4, 3, 3, 2, 1, 1, 2, 4, 4, 4, 6, 5, 5, 5], "saddles": [{"height_A": 2.32, "eV": 0.19}]}, "structures": {"about": "Cartesian positions in Å, from r²SCAN+rVV10, of the guest and then of 24 of the sheet's atoms about its way.", "cell": [[13.154, 4.557, 0.0], [-10.523, 9.113, 0.0], [0.0, 0.0, 18.0]], "empty": ["Si 0.00 3.04 1.61", "O 0.00 3.04 0.00", "Si 0.00 3.04 -1.61", "Si 2.63 1.52 1.61", "O 2.63 1.52 0.00", "Si 2.63 1.52 -1.61", "O 1.33 2.30 2.15", "O 1.30 2.26 -2.15", "O 2.61 0.00 2.15", "O 2.65 0.00 -2.15", "O -1.30 2.26 2.15", "O -1.33 2.30 -2.15", "Si -2.63 -1.52 1.61", "O -2.63 -1.52 0.00", "Si -2.63 -1.52 -1.61", "O -1.30 -2.26 2.15", "O -1.33 -2.30 -2.15", "Si -2.63 1.52 1.61", "O -2.63 1.52 0.00", "Si -2.63 1.52 -1.61", "O -2.65 0.00 2.15", "O -2.61 0.00 -2.15", "O 1.33 -2.30 2.15", "O 1.30 -2.26 -2.15"], "well_before_the_top": ["H -0.17 0.22 3.89", "H 0.08 -0.12 4.50", "Si 0.00 3.04 1.61", "O 0.00 3.04 0.00", "Si 0.00 3.04 -1.61", "Si 2.63 1.52 1.61", "O 2.63 1.52 0.00", "Si 2.63 1.52 -1.61", "O 1.33 2.31 2.15", "O 1.29 2.23 -2.15", "O 2.60 0.00 2.15", "O 2.69 0.00 -2.15", "O -1.30 2.25 2.15", "O -1.34 2.33 -2.15", "Si -2.63 -1.52 1.61", "O -2.63 -1.52 0.00", "Si -2.63 -1.52 -1.61", "O -1.30 -2.25 2.15", "O -1.34 -2.33 -2.15", "Si -2.63 1.52 1.61", "O -2.63 1.52 0.00", "Si -2.63 1.52 -1.61", "O -2.66 0.00 2.15", "O -2.58 0.00 -2.15", "O 1.33 -2.31 2.15", "O 1.29 -2.23 -2.15"], "well_within_the_opening": ["H 0.00 0.01 -0.34", "H 0.01 0.01 0.40", "Si 0.00 3.04 1.61", "O 0.00 3.06 0.00", "Si 0.00 3.04 -1.61", "Si 2.63 1.52 1.61", "O 2.65 1.53 0.00", "Si 2.63 1.52 -1.61", "O 1.33 2.30 2.14", "O 1.29 2.24 -2.14", "O 2.60 0.00 2.14", "O 2.67 0.00 -2.14", "O -1.30 2.25 2.14", "O -1.34 2.32 -2.14", "Si -2.63 -1.52 1.61", "O -2.65 -1.53 0.00", "Si -2.63 -1.52 -1.61", "O -1.30 -2.25 2.14", "O -1.34 -2.32 -2.14", "Si -2.63 1.52 1.61", "O -2.65 1.53 0.00", "Si -2.63 1.52 -1.61", "O -2.66 0.00 2.14", "O -2.58 0.00 -2.14", "O 1.33 -2.30 2.14", "O 1.29 -2.24 -2.14"], "top_of_the_path": ["H -0.01 0.02 1.95", "H 0.01 -0.02 2.69", "Si 0.00 3.04 1.61", "O 0.00 3.04 0.00", "Si 0.00 3.04 -1.61", "Si 2.63 1.52 1.61", "O 2.63 1.52 0.00", "Si 2.63 1.52 -1.61", "O 1.33 2.30 2.15", "O 1.29 2.24 -2.15", "O 2.65 0.00 2.15", "O 2.68 0.00 -2.15", "O -1.33 2.30 2.15", "O -1.34 2.32 -2.15", "Si -2.63 -1.52 1.61", "O -2.63 -1.52 0.00", "Si -2.63 -1.52 -1.61", "O -1.32 -2.30 2.15", "O -1.34 -2.32 -2.15", "Si -2.64 1.52 1.61", "O -2.63 1.52 0.00", "Si -2.63 1.52 -1.61", "O -2.65 0.00 2.15", "O -2.58 0.00 -2.15", "O 1.33 -2.30 2.15", "O 1.29 -2.24 -2.15"]}, "run_times": ["r²SCAN+rVV10 relaxations of the perfect sheet's unit in VASP, at eight lattice constants (12 atoms): 2,775 s on 8 vCPUs (AMD EPYC).", "r²SCAN+rVV10 relaxation in VASP, with any trials of other spin states, 5 runs (84 to 86 atoms): 562 to 1,104 s each on 16 vCPUs (AMD EPYC).", "r²SCAN+rVV10 relaxation in VASP, with any trials of other spin states (2 atoms): 126 s on 8 vCPUs (AMD EPYC).", "a search for resting places and paths, by the learned potential PET-MAD-S 1.6 (86 atoms): 403 s on 8 vCPUs (Intel Xeon).", "r²SCAN+rVV10 relaxation of one image across its path, in VASP, 21 runs (86 atoms): 162 to 1,120 s each on 16 vCPUs (AMD EPYC, Intel Xeon).", "r²SCAN+rVV10 search for a saddle in VASP, with the guest's vibrations and any trials of other spin states there (86 atoms): 1,457 s on 16 vCPUs (AMD EPYC).", "single points in VASP, with any trials of other spin states, by r²SCAN+rVV10, rev-vdW-DF2, RPBE+D3(0), 4 runs (84 to 86 atoms): 644 to 1,081 s each on 16 vCPUs (AMD EPYC, Intel Xeon).", "single points in VASP, with any trials of other spin states, by r²SCAN+rVV10, HSE06+D3(BJ), 4 runs (84 to 86 atoms): 429 to 1,081 s each on 32 vCPUs (AMD EPYC, Intel Xeon).", "single points in VASP, with any trials of other spin states, by r²SCAN+rVV10 (84 atoms): 282 s on 16 vCPUs (AMD EPYC).", "the guest's vibrations by finite differences, in r²SCAN+rVV10, in VASP (2 atoms): 444 s on 8 vCPUs (Intel Xeon).", "single points in VASP, with any trials of other spin states, by r²SCAN+rVV10, rev-vdW-DF2, RPBE+D3(0) (2 atoms): 138 s on 8 vCPUs (AMD EPYC).", "single points in VASP, with any trials of other spin states, by r²SCAN+rVV10, HSE06+D3(BJ) (2 atoms): 140 s on 8 vCPUs (AMD EPYC).", "single points in VASP, with any trials of other spin states, by r²SCAN+rVV10 (2 atoms): 59 s on 8 vCPUs (Intel Xeon)."]}